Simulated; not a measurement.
{"formula": "LiScO2", "space_group": "I4_1/amd", "property": "point defect", "of": {"defect": "interstitial Li"}, "method": {"name": "HSE06 supercell at one k-point, with the atoms held where r²SCAN left them after a search in PBEsol, and corrected for its size", "program": "VASP 6.6.1, with our DFT code for the band gap and the permittivities, and pydefect 0.10.1 for the correction"}, "notes": ["Charges from +1 to −1 were calculated, in a supercell of 96 atoms whose images lie 10.0 Å apart. There, at one mean-value k-point, away from Γ, VASP relaxed seven defect structures with PBEsol, and then, with r²SCAN, the best at each charge that the defect held. A relaxation stops, often at its first step in the second functional, once it is predicted to gain under 4 meV more in the first or 8 meV in the second, and that gain is counted. One that runs out of steps may have up to 50 meV left. The size correction (after Kumagai and Oba) uses a static permittivity of 17 to 35 by axis.", "Only its likeliest places were calculated, so a lower one may have been missed. Only the nearest neighbours are listed, so longer bonds may be left out.", "The remaining notes are on the crystal's structure and ground state.", "The gap in r²SCAN is typically 20 to 30% too narrow, by our tests."], "caution": "Some of these results are doubtful; see the notes after them.", "structure": {"origin_choice": 2, "cell": {"a": 4.18, "c": 9.277}, "sites": [["Li", "4a", 0, 0.75, 0.125], ["Sc", "4b", 0, 0.25, 0.375], ["O", "8e", 0, 0.25, 0.1461]], "relaxed_in": "r²SCAN", "starting_structure": "a calculated one from the Materials Project"}, "values": {"host_band_gap_eV": 5.75, "stable_charges": [1, 0], "further_charges_may_be_stable": true, "transition_levels": [{"charges": "+1/0", "above_valence_band_eV": null, "below_conduction_band_eV": null}]}, "ground_state": {"method": "r²SCAN", "program": "our DFT code", "energy_above_hull_meV_per_atom": 0, "magnetic_order": "none"}, "notes_on_the_results": {"notes": ["VASP then ran HSE06 on two of the defect's structures and on the perfect cell, with the atoms held. Those are the states that were stable in r²SCAN or might become so, and the hybrid hasn't tested any other charge. The valence-band top is the perfect cell's highest level, moved by r²SCAN's step from its k-point to the true top, and the gap of 5.8 eV is HSE06's by our DFT code.", "As the Fermi level rises through the gap, the defect's charge goes from +1 to 0. (+1/0) isn't settled: at a charge of 0, the study in r²SCAN, with self-interaction taken out, traps its electron, and the hybrid binds it less than that study does, and by under 0.6 eV if at all, on a structure from that study. It isn't known whether the defect can turn negative.", "Counting from the valence-band top, the study from r²SCAN's energies, in the same gap, has (+1/0) at 5.27 eV. That study's energy at a charge of 0 isn't plain r²SCAN's, whose self-interaction tends to spread a carrier. The trapped electron's energy is taken from its orbital, as calculated in the same structure without that carrier.", "At a charge of +1, it has 4 O at 1.80 to 2.11 Å and 1 Li at 1.95 Å, and one Li atom has moved 0.8 Å away from it.", "With self-interaction taken out, the study in r²SCAN traps an electron 0.49 eV from the conduction-band bottom, at a charge of 0. Methods can differ by half an eV or more on such a carrier, even on one structure.", "These further numbers aren't settled. A state at a charge of 0 isn't counted, since a carrier is bound less than in r²SCAN with its self-interaction taken out. If it is counted, then by HSE06's own states, at +1 and 0, (+1/0) lies 0.01 eV below the conduction-band bottom.", "No starting structure put a second electron into the first one's distortion, so a state with two may lie lower than any here, which would deepen its level or add one.", "HSE06 often makes so wide a gap too narrow, by a few tenths of an eV or, in the widest, by over 2 eV, so levels may lie further from one edge or both than is given, and one just inside the true gap may be missed.", "The remaining notes are on the crystal's structure and ground state.", "Learned potentials relaxed some other structures of this formula and put them higher, and DFT didn't calculate them, so one may still be lower."], "on_the_method": {"known_error": "This sort of defect wasn't checked systematically, but donors' levels deeper than 0.1 eV were 0.3 eV from measured ones on average, and anion vacancies' 0.5 eV."}}, "run_times": {"this_property": ["Our DFT code, r²SCAN single point (8 atoms, 128 k-points): 4 s on 4 vCPUs (Intel Xeon 6975P-C).", "Our DFT code, HSE06 single point with band energies (8 atoms, 75 k-points, bands at 2 k-points): 14 s on 16 vCPUs (Intel Xeon).", "Our DFT code, r²SCAN single point with band energies (8 atoms, 245 k-points, bands at 4 k-points): 10 s on 4 vCPUs (Intel Xeon).", "Our DFT code, r²SCAN DFPT Γ-point phonons, permittivity and Born charges with their ground state (8 atoms, 128 k-points, further k-points of its own for the field's response): 22 s on 4 vCPUs (AMD EPYC).", "pydefect, finite-size charge corrections, 14 runs: 2 to 5 s each on 4 vCPUs, summing to 43 s.", "Its runs, timed or not, include those on the perfect crystal, and the semilocal search for the defect's structures."]}}